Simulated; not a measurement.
{"formula": "FrLiCO3", "space_group": "P2_1/c", "property": "electric field gradients and quadrupole couplings", "method": {"name": "r²SCAN", "program": "dft", "known_error": "In our tests on 74 crystals, 83 quadrupole couplings of various elements lay typically 10% from the measured ones, and within 25% four times in five, though small ones can be far off."}, "notes": ["The gradients are for atoms at rest. Vzz is the tensor's principal value of largest size. A coupling is the size of eQVzz/h, for the isotope's tabulated quadrupole moment Q (Stone, IAEA, INDC(NDS)-0833, 2021). A site's number counts its element's sites in the structure's order.", "We haven't compared a gradient at Fr with measurement, so the known error doesn't cover it.", "The values leave out spin–orbit coupling.", "The remaining notes are on the crystal's structure and ground state.", "Nearly all the compounds of Fr from which the hull is built are copies of like elements' compounds, so a missing competing phase is likelier than usual.", "The gap in r²SCAN is typically 20 to 30% too narrow, by our tests."], "caution": "Some of these results are doubtful; see the notes after them.", "values": {"sites": {"Fr": {"Vzz_1e21_V_per_m2": 13.7, "asymmetry": 0.78}, "Li": {"Vzz_1e21_V_per_m2": -0.061, "asymmetry": 0.81, "Vzz_axis": "at 74° to its shortest bond (to O)", "isotope": "7Li", "quadrupole_coupling_size_MHz": 0.059, "highest_NQR_line_MHz": 0.032}, "C": {"Vzz_1e21_V_per_m2": 3.03, "asymmetry": 0.11}, "O1": {"Vzz_1e21_V_per_m2": -11.9, "asymmetry": 0.91, "isotope": "17O", "quadrupole_coupling_size_MHz": 7.36, "highest_NQR_line_MHz": 1.97}, "O2": {"Vzz_1e21_V_per_m2": 12.1, "asymmetry": 0.99, "isotope": "17O", "quadrupole_coupling_size_MHz": 7.49, "highest_NQR_line_MHz": 1.99}, "O3": {"Vzz_1e21_V_per_m2": 11.6, "asymmetry": 0.86, "isotope": "17O", "quadrupole_coupling_size_MHz": 7.2, "highest_NQR_line_MHz": 1.95}}}, "structure": {"cell": {"a": 7.476, "b": 7.165, "c": 8.184, "beta": 118}, "sites": [["Fr", "4e", 0.1607, 0.1304, 0.3211], ["Li", "4e", 0.4181, 0.5768, 0.3173], ["C", "4e", 0.3289, 0.6685, 0.6047], ["O", "4e", 0.1987, 0.704, 0.0789], ["O", "4e", 0.2982, 0.5393, 0.4843], ["O", "4e", 0.4981, 0.666, 0.7591]], "relaxed_in": "r²SCAN", "starting_structure": "a guess, made by putting other elements into another crystal's structure, with its cell estimated from like compounds, by learned potentials and a fit to DFT's volumes"}, "ground_state": {"method": "r²SCAN", "program": "dft", "energy_above_hull_meV_per_atom": 0, "magnetic_order": "none"}, "notes_on_the_results": {"notes": ["Where the asymmetry is near 1, Vzz's sign and axis say little."]}, "run_times": {"this_property": ["r²SCAN single point with electric field gradients (24 atoms, 120 k-points): 11 s on 16 vCPUs (Intel Xeon)."]}}